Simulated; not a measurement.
{"material": "ScPd on N-terminated diamond(001)", "family": "contacts to diamond", "design": {"semiconductor": "diamond", "face": "(001)", "contact": "ScPd", "termination": "N"}, "name": "ScPd on N-terminated diamond(001)", "semiconductor": "diamond", "semiconductor_face": "(001)", "contact": "ScPd", "contact_structure": "relaxed from COD 1523179", "contact_space_group": "Pm-3m", "spin": "none, so any magnetic order is left out", "terminating_element": "N", "segregated_element": null, "method": "Periodic cells of alternating semiconductor and contact, each with two interfaces and its own orientation of the contact, which takes the strain. The learned potential PET-MAD chose each cell's endings and arrangement. Our DFT code then relaxed all but the semiconductor's middle in r²SCAN (PAW, 480 eV). A barrier joins r²SCAN's Fermi level to the bulk's HSE06 band edges through the electrostatic potential in that middle, with spin–orbit coupling in the valence edge. It and the interface energy are means of the cell's two interfaces. The interface energy is against the bulk semiconductor and the strained contact, whose strain energy is the learned potential's, at the chemical potentials given, which are in the middle of any range that is left free, and against the pure element for any added atoms. That with no reservoir has each cell at the potentials that favour it least, of those that the two crystals allow. A relaxation has settled once its forces are under 0.12 eV/Å and the next step promises under 0.03 eV, or once they are under 0.35 eV/Å and two steps have gained under 0.03 eV.", "check_against_measurements": {"summary": "This method failed its comparison with measurements on such contacts. Against published hole barriers of 38 contacts on bare or terminated diamond, it was 0.62 eV off (root mean square), and 0.31 eV too high on average. The difference between two contacts or terminations was 0.66 eV off, which ties with the 0.67 eV of predicting none. Compounds and interface energies are unchecked. That comparison came before terminated faces were made to keep their order, and a rerun of most of those cases was no better. The calculated gap is 5.30 eV, against a measured 5.47 (as quoted by Baumann and Nemanich, Journal of Applied Physics 83, 2072, 1998). So these values are this method's, and aren't known to be a real contact's.", "properties": {}}, "notes": ["every interface is clean and at 0 K; the search lets the outer 3 to 4 Å of each crystal mix, which for a reactive metal can take up most or all of the contact, as that may be only 11 Å thick", "the search is short and can miss the lowest arrangement, and the barriers have no image lowering or band bending", "the k-mesh is shifted to leave out the zone's centre, so states at a band's very edge aren't sampled; a negative barrier means that the Fermi level lies in the band, and its size is rough", "VASP supplied the band edges' small steps from the k-mesh to the true extrema, and the spin–orbit shift", "each face has one terminating atom for each of its outer atoms, and the search favoured arrangements that keep that layer on it under the contact"], "electron_barrier_eV": 3.72, "hole_barrier_eV": 1.58, "hse06_band_gap_eV": 5.3, "interface_energy_J_per_m2": 1.19, "interface_energy_with_no_reservoir_J_per_m2": 1.89, "values_are": "means over the cells", "cells_without_a_result": 0, "barrier_standard_error_eV": 0.16, "barrier_standard_error_is": "from these cells' scatter", "chemical_potentials_against_the_elements_eV": {"C": 0.0, "Sc": -0.93, "Pd": -0.93}, "cells": [{"contact_face": "(100)", "contact_strains_percent": [2.6, 2.6], "area_angstrom2": 57.1, "formula": "C162N18Pd20Sc25", "electron_barrier_eV": 3.56, "hole_barrier_eV": 1.74, "interface_energy_J_per_m2": 1.15, "rough_electron_barriers_at_the_semiconductors_upper_and_lower_faces_from_the_field_in_its_middle_eV": [3.76, 3.35], "k_mesh": [4, 4, 1], "largest_force_eV_per_angstrom": 0.283, "relaxation_settled": true, "thickest_mixed_layer_angstrom": 0.0, "contact_atoms": 45, "contact_atoms_over_3.6_angstrom_from_the_semiconductors": 35, "structure_from_the_learned_potential": {"lattice_angstrom": [[7.553, 0.0, 0.0], [0.0, 7.553, 0.0], [-2.072, 0.026, 32.955]], "species": ["Sc", "Sc", "Sc", "Sc", "Sc", "Pd", "Pd", "Pd", "Pd", "Pd", "Sc", "Sc", "Sc", "Sc", "Sc", "N", "N", "N", "N", "N", "N", "N", "N", "N", "C", "C", "C", "C", "C", "C", "C", "C", "C", "C", "C", "C", "C", "C", "C", "C", "C", "C", "C", "C", "C", "C", "C", "C", "C", "C", "C", "C", "C", "C", "C", "C", "C", "C", "C", "C", "C", "C", "C", "C", "C", "C", "C", "C", "C", "C", "C", "C", "C", "C", "C", "C", "C", "C", "C", "C", "C", "C", "C", "C", "C", "C", "C", "C", "C", "C", "C", "C", "C", "C", "C", "C", "C", "C", "C", "C", "C", "C", "C", "C", "C", "C", "C", "C", "C", "C", "C", "C", "C", "C", "C", "C", "C", "C", "C", "C", "C", "C", "C", "C", "C", "C", "C", "C", "C", "C", "C", "C", "C", "C", "C", "C", "C", "C", "C", "C", "C", "C", "C", "C", "C", "C", "C", "C", "C", "C", "C", "C", "C", "C", "C", "C", "C", "C", "C", "C", "C", "C", "C", "C", "C", "C", "C", "C", "C", "C", "C", "C", "C", "C", "C", "C", "C", "C", "C", "C", "C", "C", "C", "C", "C", "C", "N", "N", "N", "N", "N", "N", "N", "N", "N", "Sc", "Sc", "Sc", "Sc", "Sc", "Pd", "Pd", "Pd", "Pd", "Pd", "Sc", "Sc", "Sc", "Sc", "Sc", "Pd", "Pd", "Pd", "Pd", "Pd", "Sc", "Sc", "Sc", "Sc", "Sc", "Pd", "Pd", "Pd", "Pd", "Pd"], "cartesian_positions_angstrom": [[4.14, 5.969, -13.812], [5.62, 2.824, -13.71], [1.144, 4.427, -13.613], [7.25, 7.417, -13.595], [2.613, 1.406, -13.512], [6.332, 5.076, -12.426], [3.49, 3.758, -12.336], [1.996, 6.664, -12.208], [5.021, 0.499, -12.229], [0.209, 2.285, -12.127], [4.558, 5.804, -10.496], [5.343, 2.534, -10.244], [7.541, 0.22, -10.215], [0.243, 4.825, -10.194], [2.404, 2.441, -10.149], [6.236, 6.279, -8.944], [3.79, 3.756, -8.896], [3.782, 1.335, -8.885], [1.258, 6.282, -8.875], [6.34, 3.799, -8.866], [6.309, 1.268, -8.834], [1.246, 1.238, -8.832], [1.27, 3.729, -8.813], [3.707, 6.327, -8.817], [3.758, 0.026, -8.058], [6.265, 7.554, -8.029], [6.291, 5.04, -8.035], [3.767, 5.047, -8.041], [1.262, 7.538, -8.011], [3.79, 2.533, -7.996], [1.276, 5.032, -8.001], [6.332, 2.529, -7.991], [1.249, 2.502, -7.979], [5.008, 0.003, -7.136], [5.035, 5.034, -7.131], [2.525, 0.012, -7.118], [7.551, 5.048, -7.118], [7.536, 7.543, -7.117], [2.532, 5.032, -7.112], [0.012, 2.512, -7.085], [5.05, 2.523, -7.095], [2.52, 2.519, -7.086], [5.036, 6.295, -6.245], [7.545, 6.295, -6.237], [2.521, 6.297, -6.236], [5.041, 1.252, -6.228], [2.519, 1.26, -6.219], [7.553, 1.252, -6.223], [0.004, 3.79, -6.225], [2.513, 3.774, -6.212], [5.031, 3.782, -6.222], [3.776, 6.297, -5.336], [1.262, 1.258, -5.329], [1.256, 6.296, -5.343], [6.292, 6.294, -5.335], [3.779, 1.255, -5.333], [6.297, 3.786, -5.338], [6.292, 1.253, -5.332], [3.773, 3.777, -5.331], [1.257, 3.78, -5.324], [3.776, 7.556, -4.446], [6.295, 2.521, -4.454], [1.258, -0.0, -4.445], [6.296, 5.036, -4.446], [3.776, 5.032, -4.449], [6.295, 0.0, -4.444], [1.26, 5.042, -4.448], [1.253, 2.518, -4.444], [3.782, 2.513, -4.448], [0.0, 0.0, -3.561], [0.0, 2.518, -3.561], [0.0, 5.036, -3.561], [2.518, 0.0, -3.561], [2.518, 2.518, -3.561], [2.518, 5.036, -3.561], [5.036, 0.0, -3.561], [5.036, 2.518, -3.561], [5.036, 5.036, -3.561], [0.0, 1.259, -2.67], [0.0, 3.777, -2.67], [0.0, 6.294, -2.67], [2.518, 1.259, -2.67], [2.518, 3.777, -2.67], [2.518, 6.294, -2.67], [5.036, 1.259, -2.67], [5.036, 3.777, -2.67], [5.036, 6.294, -2.67], [1.259, 6.294, -1.78], [1.259, 1.259, -1.78], [1.259, 3.777, -1.78], [3.777, 6.294, -1.78], [3.777, 1.259, -1.78], [3.777, 3.777, -1.78], [6.294, 6.294, -1.78], [6.294, 1.259, -1.78], [6.294, 3.777, -1.78], [1.259, 7.553, -0.89], [1.259, 2.518, -0.89], [1.259, 5.036, -0.89], [3.777, 7.553, -0.89], [3.777, 2.518, -0.89], [3.777, 5.036, -0.89], [6.294, 7.553, -0.89], [6.294, 2.518, -0.89], [6.294, 5.036, -0.89], [2.518, 5.036, 0.0], [2.518, 0.0, 0.0], [2.518, 2.518, 0.0], [5.036, 5.036, 0.0], [5.036, 0.0, 0.0], [5.036, 2.518, 0.0], [7.553, 5.036, 0.0], [7.553, 0.0, 0.0], [7.553, 2.518, 0.0], [2.518, 6.294, 0.89], [2.518, 1.259, 0.89], [2.518, 3.777, 0.89], [5.036, 6.294, 0.89], [5.036, 1.259, 0.89], [5.036, 3.777, 0.89], [7.553, 6.294, 0.89], [7.553, 1.259, 0.89], [7.553, 3.777, 0.89], [3.777, 3.777, 1.78], [3.777, 6.294, 1.78], [3.777, 1.259, 1.78], [6.294, 3.777, 1.78], [6.294, 6.294, 1.78], [6.294, 1.259, 1.78], [1.259, 3.777, 1.78], [1.259, 6.294, 1.78], [1.259, 1.259, 1.78], [3.777, 5.036, 2.67], [3.777, 7.553, 2.67], [3.777, 2.518, 2.67], [6.294, 5.036, 2.67], [6.294, 7.553, 2.67], [6.294, 2.518, 2.67], [1.259, 5.036, 2.67], [1.259, 7.553, 2.67], [1.259, 2.518, 2.67], [5.036, 2.518, 3.561], [5.036, 5.036, 3.561], [5.036, 0.0, 3.561], [7.553, 2.518, 3.561], [7.553, 5.036, 3.561], [7.553, 0.0, 3.561], [2.518, 2.518, 3.561], [2.518, 5.036, 3.561], [2.518, 0.0, 3.561], [7.546, 3.774, 4.43], [2.51, 3.779, 4.427], [5.038, 3.78, 4.437], [2.518, 6.305, 4.458], [5.026, 6.301, 4.459], [5.038, 1.248, 4.457], [0.004, 6.305, 4.456], [2.524, 1.252, 4.458], [0.006, 1.248, 4.462], [1.239, 3.774, 5.292], [3.782, 3.779, 5.306], [6.292, 3.765, 5.33], [6.289, 6.289, 5.339], [6.294, 1.247, 5.359], [1.275, 6.309, 5.357], [1.269, 1.264, 5.359], [3.762, 6.31, 5.364], [3.785, 1.249, 5.353], [3.788, 2.527, 6.188], [1.263, 5.026, 6.181], [1.251, 2.544, 6.185], [6.282, 5.018, 6.198], [3.759, 5.04, 6.208], [6.298, 2.513, 6.236], [6.308, 7.54, 6.254], [1.278, 0.015, 6.297], [3.768, 0.018, 6.294], [2.507, 4.922, 7.019], [2.5, 2.586, 7.05], [0.012, 5.025, 7.074], [5.004, 5.014, 7.096], [5.046, 2.502, 7.129], [5.042, 7.538, 7.138], [7.568, 2.526, 7.144], [7.561, 7.555, 7.162], [2.543, 0.19, 7.322], [2.538, 3.787, 7.818], [2.491, 1.526, 7.935], [5.026, 3.756, 7.944], [5.027, 6.218, 7.95], [7.542, 1.274, 7.956], [0.041, 3.802, 7.96], [0.072, 6.229, 7.982], [5.016, 1.255, 7.999], [2.567, 7.031, 8.599], [1.759, 5.245, 9.067], [6.305, 4.86, 9.248], [3.724, 2.79, 9.333], [4.435, 7.372, 9.519], [1.144, 0.817, 9.546], [4.31, 5.099, 11.311], [7.15, 6.694, 11.352], [1.466, 3.539, 11.372], [5.799, 2.198, 11.397], [2.963, 0.941, 11.584], [2.034, 6.012, 12.592], [6.659, 4.428, 12.73], [0.522, 1.412, 12.82], [5.08, 7.457, 12.866], [3.646, 3.041, 12.901], [7.352, 6.709, 14.466], [4.367, 5.249, 14.477], [1.28, 3.686, 14.465], [5.9, 2.178, 14.532], [2.798, 0.683, 14.512], [5.085, 7.489, 16.097], [2.072, 5.946, 15.921], [6.599, 4.459, 16.043], [3.584, 2.942, 16.064], [0.565, 1.426, 16.1], [7.363, 6.727, 17.6], [4.349, 5.196, 17.567], [1.29, 3.692, 17.584], [5.88, 2.184, 17.679], [2.806, 0.664, 17.598]]}, "structure_relaxed_in_r2scan": {"lattice_angstrom": [[7.553, 0.0, 0.0], [0.0, 7.553, 0.0], [-2.102, 0.046, 32.898]], "species": ["Sc", "Sc", "Sc", "Sc", "Sc", "Pd", "Pd", "Pd", "Pd", "Pd", "Sc", "Sc", "Sc", "Sc", "Sc", "N", "N", "N", "N", "N", "N", "N", "N", "N", "C", "C", "C", "C", "C", "C", "C", "C", "C", "C", "C", "C", "C", "C", "C", "C", "C", "C", "C", "C", "C", "C", "C", "C", "C", "C", "C", "C", "C", "C", "C", "C", "C", "C", "C", "C", "C", "C", "C", "C", "C", "C", "C", "C", "C", "C", "C", "C", "C", "C", "C", "C", "C", "C", "C", "C", "C", "C", "C", "C", "C", "C", "C", "C", "C", "C", "C", "C", "C", "C", "C", "C", "C", "C", "C", "C", "C", "C", "C", "C", "C", "C", "C", "C", "C", "C", "C", "C", "C", "C", "C", "C", "C", "C", "C", "C", "C", "C", "C", "C", "C", "C", "C", "C", "C", "C", "C", "C", "C", "C", "C", "C", "C", "C", "C", "C", "C", "C", "C", "C", "C", "C", "C", "C", "C", "C", "C", "C", "C", "C", "C", "C", "C", "C", "C", "C", "C", "C", "C", "C", "C", "C", "C", "C", "C", "C", "C", "C", "C", "C", "C", "C", "C", "C", "C", "C", "C", "C", "C", "C", "C", "C", "N", "N", "N", "N", "N", "N", "N", "N", "N", "Sc", "Sc", "Sc", "Sc", "Sc", "Pd", "Pd", "Pd", "Pd", "Pd", "Sc", "Sc", "Sc", "Sc", "Sc", "Pd", "Pd", "Pd", "Pd", "Pd", "Sc", "Sc", "Sc", "Sc", "Sc", "Pd", "Pd", "Pd", "Pd", "Pd"], "cartesian_positions_angstrom": [[4.184, 5.974, -13.82], [5.675, 2.84, -13.687], [1.195, 4.404, -13.59], [7.29, 7.42, -13.598], [2.654, 1.396, -13.5], [6.358, 5.094, -12.438], [3.578, 3.767, -12.335], [2.006, 6.582, -12.217], [5.068, 0.554, -12.295], [0.26, 2.271, -12.165], [4.596, 6.046, -10.546], [5.302, 2.531, -10.215], [7.588, 0.257, -10.213], [0.185, 4.817, -10.157], [2.412, 2.493, -10.12], [6.252, 6.288, -8.948], [3.787, 3.722, -8.892], [3.782, 1.33, -8.899], [1.251, 6.284, -8.881], [6.331, 3.788, -8.863], [6.306, 1.265, -8.851], [1.254, 1.244, -8.838], [1.276, 3.744, -8.82], [3.721, 6.301, -8.819], [3.766, 0.011, -8.055], [6.272, 7.552, -8.038], [6.278, 5.034, -8.035], [3.766, 5.031, -8.044], [1.271, 7.53, -8.017], [3.792, 2.518, -7.991], [1.274, 5.041, -8.004], [6.325, 2.519, -7.99], [1.244, 2.503, -7.976], [5.025, -0.0, -7.143], [5.028, 5.039, -7.136], [2.524, 0.001, -7.131], [7.55, 5.042, -7.12], [7.547, 7.542, -7.126], [2.525, 5.029, -7.126], [0.002, 2.516, -7.097], [5.047, 2.522, -7.101], [2.519, 2.514, -7.094], [5.028, 6.296, -6.24], [7.549, 6.294, -6.23], [2.524, 6.292, -6.237], [5.035, 1.253, -6.239], [2.517, 1.253, -6.231], [7.546, 1.249, -6.229], [-0.003, 3.783, -6.225], [2.52, 3.778, -6.226], [5.039, 3.783, -6.232], [3.775, 6.297, -5.339], [1.258, 1.257, -5.341], [1.26, 6.293, -5.34], [6.289, 6.295, -5.34], [3.776, 1.262, -5.343], [6.294, 3.777, -5.337], [6.288, 1.255, -5.341], [3.78, 3.775, -5.339], [1.26, 3.777, -5.34], [3.778, 7.56, -4.452], [6.293, 2.515, -4.448], [1.26, 0.002, -4.451], [6.293, 5.033, -4.451], [3.777, 5.032, -4.452], [6.293, 0.002, -4.45], [1.26, 5.032, -4.45], [1.256, 2.517, -4.449], [3.779, 2.518, -4.448], [0.0, 0.0, -3.561], [0.0, 2.518, -3.561], [0.0, 5.036, -3.561], [2.518, 0.0, -3.561], [2.518, 2.518, -3.561], [2.518, 5.036, -3.561], [5.036, 0.0, -3.561], [5.036, 2.518, -3.561], [5.036, 5.036, -3.561], [0.0, 1.259, -2.67], [0.0, 3.777, -2.67], [0.0, 6.294, -2.67], [2.518, 1.259, -2.67], [2.518, 3.777, -2.67], [2.518, 6.294, -2.67], [5.036, 1.259, -2.67], [5.036, 3.777, -2.67], [5.036, 6.294, -2.67], [1.259, 6.294, -1.78], [1.259, 1.259, -1.78], [1.259, 3.777, -1.78], [3.777, 6.294, -1.78], [3.777, 1.259, -1.78], [3.777, 3.777, -1.78], [6.294, 6.294, -1.78], [6.294, 1.259, -1.78], [6.294, 3.777, -1.78], [1.259, 7.553, -0.89], [1.259, 2.518, -0.89], [1.259, 5.036, -0.89], [3.777, 7.553, -0.89], [3.777, 2.518, -0.89], [3.777, 5.036, -0.89], [6.294, 7.553, -0.89], [6.294, 2.518, -0.89], [6.294, 5.036, -0.89], [2.518, 5.036, 0.0], [2.518, 0.0, 0.0], [2.518, 2.518, 0.0], [5.036, 5.036, 0.0], [5.036, 0.0, 0.0], [5.036, 2.518, 0.0], [7.553, 5.036, 0.0], [7.553, 0.0, 0.0], [7.553, 2.518, 0.0], [2.518, 6.294, 0.89], [2.518, 1.259, 0.89], [2.518, 3.777, 0.89], [5.036, 6.294, 0.89], [5.036, 1.259, 0.89], [5.036, 3.777, 0.89], [7.553, 6.294, 0.89], [7.553, 1.259, 0.89], [7.553, 3.777, 0.89], [3.777, 3.777, 1.78], [3.777, 6.294, 1.78], [3.777, 1.259, 1.78], [6.294, 3.777, 1.78], [6.294, 6.294, 1.78], [6.294, 1.259, 1.78], [1.259, 3.777, 1.78], [1.259, 6.294, 1.78], [1.259, 1.259, 1.78], [3.777, 5.036, 2.67], [3.777, 7.553, 2.67], [3.777, 2.518, 2.67], [6.294, 5.036, 2.67], [6.294, 7.553, 2.67], [6.294, 2.518, 2.67], [1.259, 5.036, 2.67], [1.259, 7.553, 2.67], [1.259, 2.518, 2.67], [5.036, 2.518, 3.561], [5.036, 5.036, 3.561], [5.036, 0.0, 3.561], [7.553, 2.518, 3.561], [7.553, 5.036, 3.561], [7.553, 0.0, 3.561], [2.518, 2.518, 3.561], [2.518, 5.036, 3.561], [2.518, 0.0, 3.561], [7.547, 3.773, 4.43], [2.519, 3.775, 4.433], [5.04, 3.775, 4.436], [2.52, 6.303, 4.458], [5.029, 6.304, 4.456], [5.037, 1.253, 4.459], [0.003, 6.303, 4.461], [2.52, 1.253, 4.46], [0.006, 1.252, 4.458], [1.242, 3.773, 5.299], [3.79, 3.787, 5.312], [6.293, 3.779, 5.328], [6.287, 6.295, 5.341], [6.303, 1.255, 5.354], [1.279, 6.3, 5.362], [1.262, 1.259, 5.362], [3.764, 6.316, 5.365], [3.778, 1.259, 5.359], [3.786, 2.537, 6.192], [1.275, 5.013, 6.188], [1.238, 2.541, 6.2], [6.285, 5.032, 6.208], [3.758, 5.048, 6.217], [6.302, 2.524, 6.23], [6.308, 7.544, 6.246], [1.272, 0.008, 6.298], [3.774, 0.015, 6.301], [2.517, 4.925, 7.042], [2.498, 2.58, 7.065], [0.014, 5.024, 7.068], [5.005, 5.03, 7.097], [5.054, 2.51, 7.131], [5.056, 7.555, 7.143], [7.549, 2.532, 7.158], [7.552, 7.551, 7.162], [2.533, 0.182, 7.322], [2.547, 3.765, 7.847], [2.502, 1.502, 7.939], [5.039, 3.771, 7.948], [5.037, 6.246, 7.958], [7.526, 1.274, 7.954], [0.026, 3.823, 7.966], [0.068, 6.229, 7.974], [5.034, 1.266, 7.997], [2.538, 7.031, 8.608], [1.726, 5.228, 9.047], [6.304, 4.909, 9.23], [3.752, 2.799, 9.31], [4.346, 7.328, 9.56], [1.153, 0.849, 9.543], [4.362, 5.134, 11.371], [7.196, 6.703, 11.405], [1.459, 3.566, 11.418], [5.797, 2.194, 11.425], [2.951, 0.974, 11.625], [2.069, 6.024, 12.642], [6.679, 4.433, 12.737], [0.532, 1.431, 12.847], [5.094, 7.467, 12.87], [3.662, 3.064, 12.897], [7.382, 6.715, 14.461], [4.391, 5.247, 14.48], [1.309, 3.704, 14.466], [5.908, 2.193, 14.525], [2.822, 0.697, 14.522], [5.114, 7.498, 16.065], [2.1, 5.96, 15.922], [6.629, 4.466, 16.027], [3.607, 2.958, 16.052], [0.587, 1.432, 16.085], [7.378, 6.739, 17.571], [4.386, 5.215, 17.524], [1.307, 3.704, 17.554], [5.898, 2.2, 17.628], [2.843, 0.684, 17.556]]}}, {"contact_face": "(100)", "contact_strains_percent": [-3.3, -3.3], "area_angstrom2": 50.7, "formula": "C160N16Pd20Sc25", "electron_barrier_eV": 3.88, "hole_barrier_eV": 1.42, "interface_energy_J_per_m2": 1.23, "k_mesh": [4, 4, 1], "largest_force_eV_per_angstrom": 0.309, "relaxation_settled": true, "thickest_mixed_layer_angstrom": 0.0, "contact_atoms": 45, "contact_atoms_over_3.6_angstrom_from_the_semiconductors": 35, "structure_from_the_learned_potential": {"lattice_angstrom": [[5.035, 5.035, 0.0], [-5.035, 5.035, 0.0], [2.268, 0.503, 35.525]], "species": ["Pd", "Pd", "Pd", "Pd", "Pd", "Sc", "Sc", "Sc", "Sc", "Sc", "N", "N", "N", "N", "N", "N", "N", "N", "C", "C", "C", "C", "C", "C", "C", "C", "C", "C", "C", "C", "C", "C", "C", "C", "C", "C", "C", "C", "C", "C", "C", "C", "C", "C", "C", "C", "C", "C", "C", "C", "C", "C", "C", "C", "C", "C", "C", "C", "C", "C", "C", "C", "C", "C", "C", "C", "C", "C", "C", "C", "C", "C", "C", "C", "C", "C", "C", "C", "C", "C", "C", "C", "C", "C", "C", "C", "C", "C", "C", "C", "C", "C", "C", "C", "C", "C", "C", "C", "C", "C", "C", "C", "C", "C", "C", "C", "C", "C", "C", "C", "C", "C", "C", "C", "C", "C", "C", "C", "C", "C", "C", "C", "C", "C", "C", "C", "C", "C", "C", "C", "C", "C", "C", "C", "C", "C", "C", "C", "C", "C", "C", "C", "C", "C", "C", "C", "C", "C", "C", "C", "C", "C", "C", "C", "C", "C", "C", "C", "C", "C", "C", "C", "C", "C", "C", "C", "C", "C", "C", "C", "C", "C", "C", "C", "C", "C", "C", "C", "N", "N", "N", "N", "N", "N", "N", "N", "Sc", "Sc", "Sc", "Sc", "Sc", "Pd", "Pd", "Pd", "Pd", "Pd", "Sc", "Sc", "Sc", "Sc", "Sc", "Pd", "Pd", "Pd", "Pd", "Pd", "Sc", "Sc", "Sc", "Sc", "Sc", "Pd", "Pd", "Pd", "Pd", "Pd", "Sc", "Sc", "Sc", "Sc", "Sc"], "cartesian_positions_angstrom": [[-1.956, 5.617, -11.615], [1.794, 7.515, -11.402], [-1.191, 8.593, -11.399], [0.83, 4.479, -11.361], [-0.23, 1.515, -11.308], [2.015, 2.101, -9.61], [-1.479, 3.785, -9.594], [2.747, 5.764, -9.416], [-0.057, 6.381, -9.306], [0.334, 9.373, -9.086], [-2.935, 5.152, -8.666], [-1.288, 7.568, -8.002], [-1.334, 2.464, -7.986], [1.187, 7.648, -7.972], [1.34, 5.056, -7.928], [-0.943, 5.014, -7.933], [1.182, 2.509, -7.905], [3.751, 5.031, -7.83], [-2.284, 5.079, -7.342], [2.488, 7.56, -7.136], [2.488, 2.527, -7.13], [-0.029, 2.484, -7.126], [-0.024, 7.543, -7.089], [2.508, 5.04, -7.078], [0.144, 5.003, -7.081], [4.911, 5.013, -7.05], [-2.508, 3.798, -6.308], [-2.484, 6.285, -6.296], [-0.021, 1.244, -6.221], [-0.033, 8.804, -6.202], [0.038, 6.286, -6.192], [2.503, 6.31, -6.2], [2.511, 3.764, -6.208], [0.028, 3.742, -6.202], [-3.772, 3.792, -5.377], [-3.767, 6.266, -5.383], [-1.257, 3.789, -5.368], [-1.247, 6.279, -5.355], [-1.271, 1.276, -5.32], [1.267, 3.751, -5.32], [1.268, 6.306, -5.308], [-1.274, 8.795, -5.312], [-3.772, 5.028, -4.471], [1.266, 2.498, -4.453], [-1.266, 5.029, -4.457], [-1.26, 2.532, -4.449], [1.268, 7.566, -4.449], [3.77, 5.036, -4.443], [-1.264, 7.538, -4.443], [1.26, 5.027, -4.439], [0.0, 0.0, -3.561], [0.0, 2.518, -3.561], [-2.518, 2.518, -3.561], [-2.518, 5.036, -3.561], [2.518, 2.518, -3.561], [2.518, 5.036, -3.561], [0.0, 5.036, -3.561], [0.0, 7.553, -3.561], [0.0, 1.259, -2.67], [0.0, 3.777, -2.67], [-2.518, 3.777, -2.67], [-2.518, 6.294, -2.67], [2.518, 3.777, -2.67], [2.518, 6.294, -2.67], [0.0, 6.294, -2.67], [0.0, 8.812, -2.67], [-3.777, 3.777, -1.78], [1.259, 1.259, -1.78], [-1.259, 1.259, -1.78], [-1.259, 3.777, -1.78], [-1.259, 6.294, -1.78], [3.777, 3.777, -1.78], [1.259, 3.777, -1.78], [1.259, 6.294, -1.78], [-3.777, 5.036, -0.89], [1.259, 2.518, -0.89], [-1.259, 2.518, -0.89], [-1.259, 5.036, -0.89], [-1.259, 7.553, -0.89], [3.777, 5.036, -0.89], [1.259, 5.036, -0.89], [1.259, 7.553, -0.89], [-2.518, 2.518, 0.0], [-2.518, 5.036, 0.0], [0.0, 0.0, 0.0], [0.0, 2.518, 0.0], [0.0, 5.036, 0.0], [0.0, 7.553, 0.0], [2.518, 2.518, 0.0], [2.518, 5.036, 0.0], [-2.518, 3.777, 0.89], [-2.518, 6.294, 0.89], [0.0, 1.259, 0.89], [0.0, 3.777, 0.89], [0.0, 6.294, 0.89], [0.0, 8.812, 0.89], [2.518, 3.777, 0.89], [2.518, 6.294, 0.89], [-1.259, 1.259, 1.78], [-1.259, 3.777, 1.78], [-3.777, 3.777, 1.78], [1.259, 1.259, 1.78], [1.259, 3.777, 1.78], [1.259, 6.294, 1.78], [-1.259, 6.294, 1.78], [3.777, 3.777, 1.78], [-1.259, 2.518, 2.67], [-1.259, 5.036, 2.67], [-3.777, 5.036, 2.67], [1.259, 2.518, 2.67], [1.259, 5.036, 2.67], [1.259, 7.553, 2.67], [-1.259, 7.553, 2.67], [3.777, 5.036, 2.67], [0.0, 0.0, 3.561], [0.0, 2.518, 3.561], [-2.518, 2.518, 3.561], [-2.518, 5.036, 3.561], [2.518, 2.518, 3.561], [2.518, 5.036, 3.561], [0.0, 5.036, 3.561], [0.0, 7.553, 3.561], [-2.522, 3.773, 4.45], [2.516, 3.779, 4.452], [-2.522, 6.294, 4.45], [-0.004, 8.812, 4.45], [-0.003, 6.295, 4.448], [2.516, 6.295, 4.449], [-0.002, 3.776, 4.452], [0.002, 1.259, 4.451], [-1.262, 8.819, 5.341], [-1.26, 6.291, 5.337], [1.256, 6.29, 5.339], [1.258, 1.258, 5.342], [-3.781, 3.779, 5.34], [-1.262, 3.772, 5.336], [1.256, 3.775, 5.339], [3.775, 6.294, 5.335], [-1.262, 5.022, 6.224], [-1.264, 7.553, 6.22], [1.269, 7.553, 6.228], [3.773, 5.051, 6.228], [1.252, 5.035, 6.225], [-3.778, 5.035, 6.23], [1.248, 2.514, 6.225], [-1.261, 2.515, 6.233], [-2.526, 7.548, 7.099], [-0.008, 0.013, 7.114], [-0.004, 7.552, 7.097], [-0.009, 5.022, 7.111], [-2.512, 5.016, 7.12], [-0.009, 2.52, 7.13], [2.52, 5.048, 7.113], [-2.508, 2.519, 7.143], [2.526, 3.787, 7.981], [-0.014, 6.282, 7.973], [-0.011, 8.824, 7.985], [-2.515, 6.271, 7.988], [0.004, 3.767, 8.029], [-0.004, 1.272, 8.033], [2.52, 6.312, 8.038], [-2.507, 3.758, 8.05], [1.291, 3.778, 8.863], [3.763, 3.8, 8.867], [-1.264, 6.289, 8.867], [1.224, 6.298, 8.869], [-3.757, 6.263, 8.873], [1.242, 8.791, 8.894], [-1.232, 3.771, 8.973], [-1.254, 1.285, 8.978], [1.125, 7.533, 9.728], [1.407, 2.491, 9.743], [-1.271, 7.564, 9.742], [1.238, 5.037, 9.758], [-3.808, 5.0, 9.794], [-1.298, 5.057, 9.797], [3.748, 5.045, 9.801], [-1.031, 2.564, 10.02], [-0.035, 7.546, 10.505], [-2.603, 5.025, 10.579], [0.32, 2.495, 10.596], [-2.438, 7.578, 10.598], [2.448, 5.134, 10.646], [4.956, 4.995, 10.656], [-0.036, 5.058, 10.668], [-1.679, 2.639, 11.347], [1.587, 6.864, 11.759], [1.194, 3.872, 11.976], [-1.036, 8.293, 12.084], [-0.22, 1.276, 12.27], [-1.767, 4.625, 12.283], [1.026, 9.075, 13.982], [-2.945, 7.002, 14.04], [0.071, 6.08, 14.071], [3.058, 5.003, 14.082], [-0.694, 3.108, 14.29], [2.122, 7.099, 15.567], [1.171, 4.054, 15.744], [0.107, 0.988, 15.712], [-0.907, 8.058, 15.653], [-1.917, 5.056, 15.703], [-0.914, 3.03, 17.409], [3.138, 5.074, 17.412], [-2.903, 7.048, 17.434], [-3.921, 4.024, 17.403], [0.115, 6.071, 17.387], [2.118, 7.063, 19.069], [1.116, 4.039, 19.098], [0.11, 1.018, 19.115], [-0.895, 8.068, 19.089], [-1.901, 5.044, 19.121], [-0.892, 3.056, 20.789], [3.135, 5.037, 20.765], [-2.913, 7.041, 20.794], [-3.911, 4.051, 20.813], [0.095, 6.048, 20.795], [2.176, 7.068, 22.45], [1.113, 4.002, 22.488], [0.099, 1.004, 22.543], [-0.911, 8.073, 22.494], [-1.909, 5.077, 22.625]]}, "structure_relaxed_in_r2scan": {"lattice_angstrom": [[5.035, 5.035, 0.0], [-5.035, 5.035, 0.0], [2.25, 0.518, 35.477]], "species": ["Pd", "Pd", "Pd", "Pd", "Pd", "Sc", "Sc", "Sc", "Sc", "Sc", "N", "N", "N", "N", "N", "N", "N", "N", "C", "C", "C", "C", "C", "C", "C", "C", "C", "C", "C", "C", "C", "C", "C", "C", "C", "C", "C", "C", "C", "C", "C", "C", "C", "C", "C", "C", "C", "C", "C", "C", "C", "C", "C", "C", "C", "C", "C", "C", "C", "C", "C", "C", "C", "C", "C", "C", "C", "C", "C", "C", "C", "C", "C", "C", "C", "C", "C", "C", "C", "C", "C", "C", "C", "C", "C", "C", "C", "C", "C", "C", "C", "C", "C", "C", "C", "C", "C", "C", "C", "C", "C", "C", "C", "C", "C", "C", "C", "C", "C", "C", "C", "C", "C", "C", "C", "C", "C", "C", "C", "C", "C", "C", "C", "C", "C", "C", "C", "C", "C", "C", "C", "C", "C", "C", "C", "C", "C", "C", "C", "C", "C", "C", "C", "C", "C", "C", "C", "C", "C", "C", "C", "C", "C", "C", "C", "C", "C", "C", "C", "C", "C", "C", "C", "C", "C", "C", "C", "C", "C", "C", "C", "C", "C", "C", "C", "C", "C", "C", "N", "N", "N", "N", "N", "N", "N", "N", "Sc", "Sc", "Sc", "Sc", "Sc", "Pd", "Pd", "Pd", "Pd", "Pd", "Sc", "Sc", "Sc", "Sc", "Sc", "Pd", "Pd", "Pd", "Pd", "Pd", "Sc", "Sc", "Sc", "Sc", "Sc", "Pd", "Pd", "Pd", "Pd", "Pd", "Sc", "Sc", "Sc", "Sc", "Sc"], "cartesian_positions_angstrom": [[-1.889, 5.616, -11.646], [1.785, 7.488, -11.443], [-1.184, 8.558, -11.395], [0.841, 4.434, -11.338], [-0.233, 1.51, -11.345], [1.919, 1.998, -9.651], [-1.544, 3.773, -9.581], [2.759, 5.743, -9.455], [-0.054, 6.364, -9.259], [0.29, 9.318, -9.059], [-2.971, 5.12, -8.656], [-1.26, 7.551, -7.988], [-1.315, 2.479, -7.99], [1.198, 7.639, -7.968], [1.315, 5.068, -7.939], [-0.969, 5.018, -7.933], [1.217, 2.513, -7.91], [3.722, 5.026, -7.857], [-2.306, 5.074, -7.34], [2.495, 7.562, -7.139], [2.495, 2.541, -7.13], [-0.011, 2.49, -7.13], [-0.015, 7.546, -7.075], [2.486, 5.04, -7.091], [0.128, 5.006, -7.078], [4.896, 5.011, -7.068], [-2.505, 3.809, -6.309], [-2.488, 6.287, -6.305], [-0.014, 1.233, -6.24], [-0.036, 8.818, -6.196], [0.027, 6.282, -6.186], [2.501, 6.308, -6.204], [2.51, 3.771, -6.208], [0.02, 3.75, -6.209], [-3.769, 3.794, -5.372], [-3.768, 6.274, -5.384], [-1.261, 3.789, -5.363], [-1.258, 6.288, -5.351], [-1.264, 1.272, -5.334], [1.261, 3.76, -5.328], [1.265, 6.302, -5.312], [-1.273, 8.807, -5.317], [-3.772, 5.036, -4.467], [1.269, 2.504, -4.459], [-1.263, 5.036, -4.457], [-1.265, 2.524, -4.453], [1.267, 7.562, -4.449], [3.771, 5.041, -4.44], [-1.266, 7.551, -4.444], [1.26, 5.031, -4.436], [0.0, 0.0, -3.561], [0.0, 2.518, -3.561], [-2.518, 2.518, -3.561], [-2.518, 5.036, -3.561], [2.518, 2.518, -3.561], [2.518, 5.036, -3.561], [0.0, 5.036, -3.561], [0.0, 7.553, -3.561], [0.0, 1.259, -2.67], [0.0, 3.777, -2.67], [-2.518, 3.777, -2.67], [-2.518, 6.294, -2.67], [2.518, 3.777, -2.67], [2.518, 6.294, -2.67], [0.0, 6.294, -2.67], [0.0, 8.812, -2.67], [-3.777, 3.777, -1.78], [1.259, 1.259, -1.78], [-1.259, 1.259, -1.78], [-1.259, 3.777, -1.78], [-1.259, 6.294, -1.78], [3.777, 3.777, -1.78], [1.259, 3.777, -1.78], [1.259, 6.294, -1.78], [-3.777, 5.036, -0.89], [1.259, 2.518, -0.89], [-1.259, 2.518, -0.89], [-1.259, 5.036, -0.89], [-1.259, 7.553, -0.89], [3.777, 5.036, -0.89], [1.259, 5.036, -0.89], [1.259, 7.553, -0.89], [-2.518, 2.518, 0.0], [-2.518, 5.036, 0.0], [0.0, 0.0, 0.0], [0.0, 2.518, 0.0], [0.0, 5.036, 0.0], [0.0, 7.553, 0.0], [2.518, 2.518, 0.0], [2.518, 5.036, 0.0], [-2.518, 3.777, 0.89], [-2.518, 6.294, 0.89], [0.0, 1.259, 0.89], [0.0, 3.777, 0.89], [0.0, 6.294, 0.89], [0.0, 8.812, 0.89], [2.518, 3.777, 0.89], [2.518, 6.294, 0.89], [-1.259, 1.259, 1.78], [-1.259, 3.777, 1.78], [-3.777, 3.777, 1.78], [1.259, 1.259, 1.78], [1.259, 3.777, 1.78], [1.259, 6.294, 1.78], [-1.259, 6.294, 1.78], [3.777, 3.777, 1.78], [-1.259, 2.518, 2.67], [-1.259, 5.036, 2.67], [-3.777, 5.036, 2.67], [1.259, 2.518, 2.67], [1.259, 5.036, 2.67], [1.259, 7.553, 2.67], [-1.259, 7.553, 2.67], [3.777, 5.036, 2.67], [0.0, 0.0, 3.561], [0.0, 2.518, 3.561], [-2.518, 2.518, 3.561], [-2.518, 5.036, 3.561], [2.518, 2.518, 3.561], [2.518, 5.036, 3.561], [0.0, 5.036, 3.561], [0.0, 7.553, 3.561], [-2.517, 3.776, 4.451], [2.515, 3.776, 4.451], [-2.521, 6.295, 4.455], [0.004, 8.814, 4.451], [0.003, 6.295, 4.451], [2.516, 6.296, 4.454], [0.0, 3.775, 4.45], [0.004, 1.259, 4.448], [-1.259, 8.816, 5.335], [-1.258, 6.294, 5.336], [1.259, 6.297, 5.344], [1.256, 1.252, 5.346], [-3.774, 3.774, 5.344], [-1.259, 3.771, 5.34], [1.257, 3.779, 5.345], [3.781, 6.296, 5.338], [-1.263, 5.024, 6.223], [-1.261, 7.555, 6.223], [1.254, 7.555, 6.235], [3.774, 5.045, 6.232], [1.256, 5.043, 6.234], [-3.772, 5.027, 6.24], [1.259, 2.515, 6.234], [-1.262, 2.515, 6.24], [-2.516, 7.547, 7.11], [-0.005, 0.012, 7.122], [-0.009, 7.558, 7.114], [-0.013, 5.026, 7.109], [-2.505, 5.017, 7.127], [-0.005, 2.516, 7.129], [2.522, 5.054, 7.121], [-2.52, 2.522, 7.139], [2.521, 3.789, 7.98], [-0.02, 6.281, 7.986], [-0.007, 8.83, 8.005], [-2.518, 6.271, 7.995], [-0.003, 3.77, 8.023], [-0.003, 1.271, 8.038], [2.518, 6.319, 8.046], [-2.516, 3.758, 8.055], [1.283, 3.772, 8.859], [3.758, 3.794, 8.876], [-1.274, 6.286, 8.882], [1.216, 6.305, 8.873], [-3.756, 6.274, 8.885], [1.241, 8.792, 8.916], [-1.236, 3.773, 8.972], [-1.251, 1.297, 8.987], [1.115, 7.535, 9.743], [1.378, 2.496, 9.755], [-1.29, 7.56, 9.763], [1.237, 5.032, 9.75], [-3.79, 5.013, 9.807], [-1.281, 5.054, 9.805], [3.749, 5.048, 9.814], [-1.057, 2.569, 10.014], [-0.056, 7.551, 10.533], [-2.56, 5.04, 10.584], [0.279, 2.511, 10.608], [-2.464, 7.592, 10.608], [2.451, 5.126, 10.639], [4.975, 4.996, 10.664], [-0.004, 5.035, 10.664], [-1.715, 2.608, 11.332], [1.546, 6.803, 11.732], [1.201, 3.849, 11.935], [-1.026, 8.262, 12.129], [-0.29, 1.259, 12.254], [-1.863, 4.522, 12.326], [1.016, 9.085, 14.023], [-2.94, 6.964, 14.019], [0.067, 6.053, 14.075], [3.04, 4.982, 14.121], [-0.631, 3.106, 14.319], [2.133, 7.093, 15.572], [1.186, 4.053, 15.778], [0.113, 0.98, 15.727], [-0.908, 8.04, 15.655], [-1.919, 5.05, 15.71], [-0.916, 3.029, 17.424], [3.146, 5.067, 17.423], [-2.905, 7.04, 17.457], [-3.918, 4.014, 17.397], [0.115, 6.061, 17.398], [2.114, 7.062, 19.043], [1.111, 4.03, 19.086], [0.106, 1.015, 19.101], [-0.896, 8.064, 19.062], [-1.903, 5.042, 19.096], [-0.887, 3.056, 20.735], [3.131, 5.037, 20.696], [-2.912, 7.023, 20.762], [-3.924, 4.047, 20.75], [0.096, 6.053, 20.734], [2.183, 7.079, 22.375], [1.119, 4.002, 22.437], [0.092, 0.988, 22.505], [-0.922, 8.071, 22.44], [-1.9, 5.078, 22.577]]}}], "notes_on_the_results": {"notes": ["the search could add or remove atoms at the chemical potentials given, as if from a reservoir, and the interface energy includes what that gained; had the two crystals been their only source, with pure elements left over, the same cells would give 1.89 J/m², or less if those elements reacted in turn"]}, "run_times": ["structure search with the learned potential PET-MAD, 2 runs (221 to 225 atoms): 2,130 to 2,250 s each on 16 vCPUs (AMD EPYC).", "r²SCAN relaxation in our DFT code, 2 runs (221 to 225 atoms): 262 to 389 s each on 16 vCPUs (AMD EPYC).", "r²SCAN single point in our DFT code, 2 runs (221 to 225 atoms): 567 to 596 s each on 16 vCPUs (AMD EPYC)."]}